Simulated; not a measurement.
{"formula": "CaLaBi", "space_group": "I4/mmm", "property": "electric field gradients and quadrupole couplings", "method": {"name": "r²SCAN+rVV10", "program": "dft", "known_error": "In our tests on 74 crystals, none a known magnet or with a U, 83 quadrupole couplings lay typically 10% from the measured ones, but small ones can be far off, and in four salts with nearly degenerate d orbitals Fe's Mössbauer splittings were mostly 1.6 to 3 times too large."}, "notes": ["The gradients are for atoms at rest. Vzz is the tensor's principal value of largest size. A coupling is the size of eQVzz/h, for the isotope's tabulated quadrupole moment Q (Stone, IAEA, INDC(NDS)-0833, 2021, and for Bi arXiv:2503.19488). The gradients are calculated with harder PAW data than usual, which can change the gradients at elements other than Bi by about a tenth.", "Spin–orbit coupling is left out, which can move the gradients at and beside Bi. In our tests it moved some heavy elements' by next to nothing, and Bi's in Bi₂Se₃ by over half.", "The gradients are those of the magnetic state, whose order, uneven filling of the orbitals or slight distortion can give a site a gradient or an asymmetry that the structure's symmetry forbids. Where it makes a site's atoms differ, the largest is given. An NQR line leaves out the hyperfine field of that order, which would split it.", "The remaining notes are on the crystal's structure and ground state.", "Another structure of this formula, one from OQMD in space group I4/mmm too but with its atoms arranged differently, lies 22 meV per atom below the crystal."], "caution": "Some of these results are doubtful; see the notes after them.", "values": {"sites": {"Ca": {"Vzz_1e21_V_per_m2": -1.01, "asymmetry": 0.0, "isotope": "43Ca", "quadrupole_coupling_size_MHz": 0.996, "highest_NQR_line_MHz": 0.213}, "La": {"Vzz_1e21_V_per_m2": -15.1, "asymmetry": 0.63, "isotope": "139La", "quadrupole_coupling_size_MHz": 75.3, "highest_NQR_line_MHz": 15.5}, "Bi": {"Vzz_1e21_V_per_m2": -2.9, "asymmetry": 0.0, "Vzz_axis": "along c (towards a neighbouring Ca)", "isotope": "209Bi", "quadrupole_coupling_size_MHz": 29.6, "highest_NQR_line_MHz": 4.93}}}, "structure": {"cell": {"a": 4.688, "c": 17.876}, "sites": [["Ca", "4e", 0, 0, 0.1772], ["La", "4c", 0, 0.5, 0], ["Bi", "4e", 0, 0, 0.3581]], "relaxed_in": "r²SCAN+rVV10", "starting_structure": "a calculated one, made by putting other elements into a structure from the Materials Project or the Crystallography Open Database and relaxing it with the learned potential PET-OMat"}, "ground_state": {"method": "r²SCAN+rVV10", "program": "dft", "energy_above_hull_meV_per_atom": 27, "magnetic_order": "ferromagnetic", "kind_of_order_is_decided_in_this_method": false}, "notes_on_the_results": {"notes": ["By Löwdin's projections, Bi's p orbital along the axis of Vzz holds 1.33 electrons, and the two across it 1.36 each on average. These counts move charge from anions to cations, so they compare only between sites with like neighbours, and to about 0.03 electron. In our tests an imbalance of under 0.2 electron followed the gradient poorly.", "At Ca and La, a coarser mesh of k-points may change the gradient by up to a quarter, or by 0.04 × 10²¹ V/m² where it is small.", "The remaining notes are on the crystal's structure and ground state.", "The magnetic order is undecided, since the lowest states are too close to rank with confidence. DFT often gives a metal weak moments that the real one lacks, so this one's may not be real."]}, "run_times": {"this_property": ["r²SCAN+rVV10 single point with electric field gradients, 2 runs (6 atoms, spin-polarised, 800 eV cutoff): 93 s (1,944 k-points) and 94 s (1,125 k-points) on 16 vCPUs (AMD EPYC).", "r²SCAN+rVV10 single point (6 atoms, 512 k-points, spin-polarised): 33 s on 16 vCPUs (AMD EPYC).", "Together these used 59 vCPU-minutes."]}}